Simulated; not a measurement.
{"step": "Ni(tmeda)Cl* → NiCl* + tmeda*", "abbreviations": {"tmeda": "tetramethylethylenediamine, C6H16N2"}, "face": "NiSi(111)", "about": "Part of a network of reactions for the thermal atomic layer deposition of NiSi on itself. The slab was cut from the crystal at rev-vdW-DF2's lattice (a = 5.156, b = 3.364, c = 5.600 Å), and is 8.2 Å thick, with its lowest 57% of atoms held and Ni and Si outermost. In rev-vdW-DF2 it had the lowest surface energy, by only 1 to 3%, of 39 endings of 9 low-index faces that aren't polar, each in its smallest cell, at chemical potentials midway between those of the film's equilibria with its two neighbouring solids. In rev-vdW-DF2's tests of this slab with Cl, CO and an adatom, a finer k-mesh than the energies' moved an energy of adsorption by up to 0.01 eV (0.8%), a wider cell (where the site was the same) by 0.009 eV (0.7%), and more held layers by 0.03 eV (2.3%), where the percentages are of those energies' mean size.", "method": "Plane-wave PAW DFT in our DFT code. rev-vdW-DF2 made the structures and vibrations, from starts that learned potentials proposed, and r²SCAN+rVV10, optB88-vdW and RPBE are single points on those structures. optB88-vdW is close kin to rev-vdW-DF2, so their agreement shows little, and RPBE has no dispersion, so it binds large fragments too weakly. A star marks what is adsorbed. Each fragment is alone in its cell on a clean face, where a film that grows is crowded and rough. Energies are electronic, with no zero-point energy unless they say so. The slab is Ni56Si64, with its lowest 68 atoms held, in a cell of 1.54 nm² by 27.5 Å, with a dipole correction. Its k-mesh is 2×2 shifted for structures and 3×3 shifted for energies, which are extrapolated from a Gaussian smearing of 0.2 eV. Each energy had a search for lower electronic states. rev-vdW-DF2's also tested for a magnet, and the other methods have spin only where it found one. Wavenumbers are with the slab held still, so by the reduced mass the stretch of a bond to one of its atoms is too low, by up to about half where that atom is much the lighter. Reactants and products are each at their lowest found, and apart, from runs that aren't among those timed here. Atoms count as bonded within 1.22 times the sum of their covalent radii plus 0.1 Å, and hollows of different stacking aren't told apart.", "search": "The learned potential PET-MAD began 32 scans, and refined the lowest, which it also tried at 24 other places. Another learned potential climbed from 32 copies of the lowest tops. DFT tried 3 of the lowest paths, and a lower one may exist. Moves between sites and conformers are taken to be faster than the step. One calculator jumped between all these structures, which is the likely cause of any warning on its trajectory's energy.", "known_errors": ["Against 15 barriers of small molecules on Ru, Rh, Ir and NiAl, derived from measurements (three are those of functionals that match molecular beams, one of them RPBE), the mean absolute error was 0.41 eV (46% of the mean size) in rev-vdW-DF2, 0.50 (55%) in r²SCAN+rVV10, 0.35 (39%) in optB88-vdW and 0.16 (18%) in RPBE. On average rev-vdW-DF2 put the 7 from the gas 0.56 eV (77%) too low, the 5 splittings on the surface 0.29 eV (31%) too low and the 3 recombinations 0.28 eV (22%) too high. In rev-vdW-DF2, 29 differences between them of over 0.2 eV (0.87 on average) were 58% off, and 86% had the right sign. So rev-vdW-DF2 missed our pass mark (0.2 eV and 25%, with differences under 50% off and 85% right in sign). RPBE met it. Trends between faces are barely tested. No measured case had a halogen, a precursor or a large ligand, or was on Mo or a silicide.", "In all 26 whole reactions that were checked against tabulated enthalpies (of metal halides, carbonyls and RuO₄), all four methods put the way from the gaseous precursor to the film too far uphill, by a mean 1.6 to 1.9 eV a molecule (47% to 57% of the mean size). Their spread doesn't show this error, and how it's shared among the steps is unknown.", "A random 162 steps were searched again on PET-MAD alone, about three times as hard and from another seed. In rev-vdW-DF2 its top was over 0.1 eV lower (about 14% of a typical barrier) in 24, and that much higher in 11. Only 10 of the lower ones were converged saddles that lead to the products, and those were at most 0.5 eV lower.", "As a test of the program alone, VASP made r²SCAN+rVV10 single points on the same structures for 1099 steps of smaller fragments without spin. Its barriers differed from our DFT code's by a mean 0.004 eV (0.6% of their mean size), and by at most 0.03."], "outcome": "The top is a saddle that was converged on DFT's forces, with a negative curvature along its mode. DFT relaxations from its two sides gave the structures before and after it. Those could stop at 0.05 eV/Å, so either may be a shelf and no true minimum.", "top_above_the_reactants_eV": {"rev-vdW-DF2": 0.74, "r²SCAN+rVV10": 0.94, "optB88-vdW": 0.7, "RPBE": 0.49, "range": "0.45 eV, 63% of their mean size (0.24 eV without RPBE)"}, "reaction_energy_eV": {"rev-vdW-DF2": 0.03, "r²SCAN+rVV10": 0.12, "optB88-vdW": 0.06, "RPBE": 0.07, "range": "0.09 eV, of values near zero (0.09 eV without RPBE)", "signs": "too near zero to tell"}, "rates": {"about": "By transition-state theory, at kT/h over the highest in free energy of the top and the two sides, with no tunnelling, diffusion or count of equivalent paths. Where two fragments meet, a constant is per site, and is to be multiplied by both coverages. The adsorbate's atoms vibrate harmonically on a rigid slab, with imaginary modes and those under 50 cm⁻¹ raised to that, which understates the entropy of what is loosely bound.", "°C": [200, 300, 400], "forward": {"rev-vdW-DF2_zero_point_change_to_the_top_eV": -0.07, "rev-vdW-DF2_prefactor_over_the_top_at_300_°C_per_s": "4.2e+13", "log10_rate_constant_per_s": {"rev-vdW-DF2": [6.3, 7.7, 8.6], "r²SCAN+rVV10": [4.3, 6.0, 7.1], "optB88-vdW": [6.8, 8.1, 8.9], "RPBE": [9.1, 9.9, 10.5], "range": [4.8, 3.9, 3.4], "range_without_RPBE": [2.5, 2.1, 1.8]}}, "backward": {"rev-vdW-DF2_zero_point_change_to_the_top_eV": -0.04, "rev-vdW-DF2_prefactor_over_the_top_at_300_°C_per_s": "2.4e+13", "log10_rate_constant_per_s": {"rev-vdW-DF2": [6.1, 7.4, 8.3], "r²SCAN+rVV10": [5.1, 6.6, 7.6], "optB88-vdW": [7.0, 8.1, 8.9], "RPBE": [9.3, 10.1, 10.6], "range": [4.2, 3.5, 3.0], "range_without_RPBE": [1.9, 1.5, 1.3]}}}, "in_rev-vdW-DF2": {"apart": {"Ni(tmeda)Cl*": "Ni to 2 Ni and 3 Si; N to 1 Si; Cl to 1 Si", "NiCl*": "Ni to 2 Ni and 3 Si; Cl to 1 Si", "tmeda*": "N to 1 Si (×2)"}, "along_the_path": {"before": {"eV_against_the_top_on_the_structures_mesh": -0.49, "parting_Ni1–N6_Å": 2.11, "bonded": "Ni to 1 Ni and 3 Si; N to 1 Si; Cl to 1 Si"}, "top": {"eV_against_the_top_on_the_structures_mesh": 0.0, "parting_Ni1–N6_Å": 3.28, "bonded": "Ni to 1 Ni and 3 Si; N to 1 Si; Cl to 1 Si"}, "after": {"eV_against_the_top_on_the_structures_mesh": -0.56, "parting_Ni1–N6_Å": 4.04, "bonded": "Ni to 2 Ni and 3 Si; N to 1 Si; Cl to 1 Si"}}, "at_the_top": {"bonds_to_the_slab_Å": {"Ni1–Si(s)": [2.2, 2.38, 2.44], "Ni1–Ni(s)": [2.42], "N17–Si(s)": [2.1], "Cl26–Si(s)": [2.29]}, "own_bonds_Å": {"C2–N6": 1.46, "N6–C7": 1.46, "N6–C11": 1.46, "C11–C14": 1.52, "C14–N17": 1.51, "N17–C18": 1.49, "N17–C22": 1.5, "Ni1–Cl26": 2.3}, "bader_charge_e": -0.75, "bader_charges_e": {"Ni1": -0.1, "C2": 0.33, "N6": -0.94, "C7": 0.32, "C11": 0.33, "C14": 0.26, "N17": -1.09, "C18": 0.27, "C22": 0.26, "Cl26": -0.66}, "work_function_eV": {"clean": 4.92, "with_it": 3.81}, "d_band_centre_of_the_bonded_atoms_when_clean_eV": -2.2, "largest_move_of_a_slab_atom_Å": 0.24, "wavenumbers_cm-1": "56i 40 62 71 79 88 106 128 148 152 157 184 203 235 241 273 282 285 297 306 337 346 371 439 461 486 510 768 793 849 943 987 1015 1029 1052 1057 1075 1087 1123 1134 1160 1187 1211 1253 1259 1295 1329 1373 1386 1392 1408 1412 1420 1422 1425 1427 1435 1441 1442 1446 1452 1455 2783 2814 2825 2875 2887 2925 2932 2959 2961 2990 3004 3007 3010 3032 3034 3043", "structure_Å": "Ni1 0.00 0.00 0.72; C2 1.96 0.06 4.19; H3 2.59 -0.82 4.00; H4 2.26 0.52 5.16; H5 0.92 -0.30 4.28; N6 2.03 1.01 3.09; C7 1.03 2.06 3.24; H8 1.19 2.65 4.17; H9 1.08 2.75 2.38; H10 0.03 1.62 3.27; C11 3.35 1.60 2.93; H12 3.32 2.23 2.02; H13 3.58 2.28 3.78; C14 4.44 0.54 2.79; H15 4.07 -0.31 2.19; H16 4.73 0.16 3.79; N17 5.71 1.02 2.13; C18 6.04 2.42 2.52; H19 5.31 3.12 2.09; H20 7.04 2.67 2.12; H21 6.06 2.51 3.62; C22 6.82 0.14 2.63; H23 6.91 0.27 3.72; H24 7.75 0.42 2.13; H25 6.58 -0.91 2.39; Cl26 -0.38 -1.74 2.18; Ni(s) 0.53 -0.54 -1.58; Si(s) -0.14 1.71 -0.66; Si(s) 2.27 -0.08 -0.14; Si(s) -0.12 -2.26 -0.04; Si(s) 5.70 0.77 0.05"}}, "notes": ["Whatever has over nine atoms other than H is in a wider cell than the rest. Each energy is taken against its own cell's clean slab."], "run_times": ["a search for a fragment's poses with the learned potential PET-MAD (146 atoms): 1,647 s on 16 vCPUs (Intel Xeon).", "a search for a step's saddles with the learned potential PET-MAD (146 atoms): 2,488 s on 16 vCPUs (AMD EPYC).", "rev-vdW-DF2 search for a saddle and its ends in our DFT code, with the learned potential PET-MAD choosing the steps (146 atoms): 2,722 s on 16 vCPUs (AMD EPYC).", "rev-vdW-DF2 relaxation of a slab in our DFT code (120 atoms): 55 s on 16 vCPUs (AMD EPYC).", "rev-vdW-DF2 single point on a slab in our DFT code, with a search for lower electronic states, 2 runs (120 atoms): 36 to 471 s each on 16 vCPUs (AMD EPYC).", "r²SCAN+rVV10 single point on a slab in our DFT code, with a search for lower electronic states, 2 runs (120 to 146 atoms): 214 to 247 s each on 16 vCPUs (AMD EPYC).", "optB88-vdW single point on a slab in our DFT code, with a search for lower electronic states, 2 runs (120 to 146 atoms): 69 to 174 s each on 16 vCPUs (AMD EPYC).", "RPBE single point on a slab in our DFT code, with a search for lower electronic states, 2 runs (120 to 146 atoms): 54 to 120 s each on 16 vCPUs (AMD EPYC).", "searches for saddles and their ends with a learned potential, and not DFT (146 atoms): 21 s on one shared H100.", "a run of our DFT code that needed more memory (146 atoms): 613 s on 16 vCPUs (AMD EPYC).", "rev-vdW-DF2 single point on a slab in our DFT code, with a search for lower electronic states (146 atoms): 495 s on 32 vCPUs (AMD EPYC).", "rev-vdW-DF2 force constants of an adsorbate by finite differences in our DFT code, 5 runs (146 atoms): 832 to 1,152 s each on 16 vCPUs (AMD EPYC)."]}